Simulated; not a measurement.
{"formula": "FeCr2SeS3", "space_group": "Cm", "property": "lattice thermal conductivity", "of": {"temperature_K": 300}, "method": {"name": "the phonons' Boltzmann equation with three-phonon, four-phonon and isotope scattering but none by electrons or spins, and wave-like tunnelling between branches, on forces from r²SCAN", "program": "The DFT code, phono3py 4.13 and FourPhonon 1.3, with our own scripts for the force constants", "known_error": "In our test of r²SCAN near 300 K on 44 crystals that are bonded in three dimensions, it lay typically 13% above single crystals' measured values and 50% above polycrystals', and one in ten was off by a factor of 2. None of those was a metal or a magnet, or held hydrogen."}, "notes": ["Se and S are ordered here on sites with like surroundings, over which a real sample may mix them at random. The conductivity is the ordered model's. Scattering by disorder is left out, so the disordered alloy's may be several times lower, above all where it mixes unlike masses.", "The conductivity is a mean over directions, for the perfect lattice as it is at 0 K, whether or not that survives to this temperature.", "The force constants were fitted to the forces in 206 randomly displaced supercells, without the long-range forces of Born charges, which need a gap.", "The forces are those of the ferrimagnetic state that was calculated, at 0 K. Heat that the spins carry is left out, and so is their scattering of phonons. That scattering would lower the lattice's part, above all where the spins are disordered.", "In r²SCAN the crystal has no gap, or one of under 0.1 eV. Heat that electrons carry, which is most of a good metal's, is left out, and so is their scattering of phonons. In our test, InAs, InSb and black phosphorus, whose calculated gaps are under 0.1 eV, came within 13% of their measured conductivities. Cu, TiC and θ-TaN came within 15% of the lattice's part in published calculations that have that scattering, but W was 4 times as high. Al was about 2 to 3.5 times as high as published even without it. TiN, HfN, TaC and NbC, which were checked for their high values, were 4 to 9 times as high as published lattice parts.", "The strongest bonds set the cubic forces' share, which says little of a loosely held atom.", "The carriers' medians are weighted by the heat that each mode carries, and that of the free path needn't be the product of the other two. These medians follow whichever modes still carry the heat, so more scattering can raise them.", "Branches are counted from the lowest at each wavevector.", "The phonons' mesh has 1,530 wavevectors, and a listed mode's share of the heat is that of all its equivalent wavevectors together. The modes nearest Γ also stand for the longer waves that the mesh misses, so their shares, and those of the lowest frequencies, depend on the mesh.", "Tunnelling between branches is in the conductivity, and is left out of the shares of the heat and of the medians.", "An element's sites are numbered in the order in which the structure lists them.", "The heat capacity and the diffusivity too are the vibrations' alone.", "The supercells' electrons are smeared by 0.2 eV, which weakens any anomaly that comes from the Fermi surface.", "Wavevectors q are in the reciprocal axes of the conventional cell.", "The remaining notes are on the crystal's structure and ground state.", "r²SCAN's large moments can open a gap in a chalcogenide or pnictide of Fe, Co or Ni that is really a metal, as FeSe is, though a real gap may also be over twice as wide.", "r²SCAN can choose the wrong magnetic order, or give one to a crystal that really has none."], "caution": "Some of these results are doubtful; see the notes after them.", "values": {"conductivity_W_per_m_K": 3.1, "conductivity_by_axis_W_per_m_K": {"a": 2.1, "b": 4.0, "c": 3.1}, "principal_conductivities_W_per_m_K": [2.0, 3.3, 4.0], "isotopically_pure_conductivity_W_per_m_K": 3.1, "conductivity_in_100_nm_grains_W_per_m_K": 2.3, "conductivity_by_axis_within_one_100_nm_grain_W_per_m_K": {"a": 1.5, "b": 3.2, "c": 2.2}, "frequency_below_which_heat_is_carried_in_100_nm_grains_cm-1": {"50%": 72, "90%": 172}, "percent_of_heat_by_the_lowest_three_branches_in_100_nm_grains": 73, "lattice_thermal_diffusivity_mm2_per_s": 1.5, "isochoric_heat_capacity_MJ_per_m3_K": 2.13, "heat_carriers": {"median_free_path_nm": 25, "median_speed_km_per_s": 3.0, "median_lifetime_ps": 7.1, "percent_of_heat_capacity_that_carries_half_the_heat": 0.81}, "frequency_below_which_heat_is_carried_cm-1": {"50%": 62, "90%": 153}, "percent_of_heat_by_frequency_cm-1": {"0 to 20": 3, "20 to 40": 24, "40 to 60": 21, "60 to 80": 19, "80 to 100": 9, "100 to 120": 5, "120 to 140": 5, "140 to 160": 4, "160 to 180": 2, "180 to 200": 2, "over 200": 4}, "percent_of_heat_by_branch": {"1": 19, "2": 29, "3": 32, "4": 3, "5": 2, "6": 3, "7 to 21": 11}, "modes_that_carry_the_most_heat": [{"branch": 3, "at": "q = (1/5, 0, 0)", "equivalent_wavevectors": 2, "frequency_cm-1": 30, "speed_km_per_s": 5.1, "lifetime_ps": 51, "percent_of_heat": 3.4}, {"branch": 3, "at": "q = (0, 1/17, 0)", "equivalent_wavevectors": 2, "frequency_cm-1": 34, "speed_km_per_s": 5.6, "lifetime_ps": 36, "percent_of_heat": 3.0}, {"branch": 3, "at": "q = (1/45, 1/17, −1/9)", "equivalent_wavevectors": 4, "frequency_cm-1": 51, "speed_km_per_s": 5.6, "lifetime_ps": 19, "percent_of_heat": 2.9}, {"branch": 3, "at": "q = (1/45, 0, −1/9)", "equivalent_wavevectors": 2, "frequency_cm-1": 36, "speed_km_per_s": 5.3, "lifetime_ps": 34, "percent_of_heat": 2.8}, {"branch": 2, "at": "q = (0, 1/17, 0)", "equivalent_wavevectors": 2, "frequency_cm-1": 20, "speed_km_per_s": 3.7, "lifetime_ps": 46, "percent_of_heat": 1.6}, {"branch": 2, "at": "q = (2/9, 1/17, −1/9)", "equivalent_wavevectors": 4, "frequency_cm-1": 32, "speed_km_per_s": 3.4, "lifetime_ps": 26, "percent_of_heat": 1.4}, {"branch": 2, "at": "q = (1/45, 0, −1/9)", "equivalent_wavevectors": 2, "frequency_cm-1": 25, "speed_km_per_s": 3.7, "lifetime_ps": 35, "percent_of_heat": 1.4}, {"branch": 2, "at": "q = (1/45, 1/17, −1/9)", "equivalent_wavevectors": 4, "frequency_cm-1": 29, "speed_km_per_s": 3.3, "lifetime_ps": 25, "percent_of_heat": 1.2}], "heat_capacity_weighted_anharmonic_linewidth_percent_of_frequency": 2.1, "cubic_forces_at_classical_thermal_displacements_percent_of_harmonic": 17, "four_phonon_percent_of_heat_carrying_phonons_scattering": 11, "tunnelling_percent_of_conductivity": 5}, "structure": {"cell": {"a": 13.219, "b": 3.511, "c": 6.106, "beta": 119.39}, "sites": [["Fe", "2a", 0, 0, 0], ["Cr", "2a", 0.2519, 0, 0.2832], ["Cr", "2a", 0.7305, 0, 0.7312], ["Se", "2a", 0.365, 0, 0.0497], ["S", "2a", 0.1245, 0, 0.4559], ["S", "2a", 0.6291, 0, 0.9757], ["S", "2a", 0.8585, 0, 0.5576]], "relaxed_in": "r²SCAN", "starting_structure": "a calculated one from the Alexandria database"}, "ground_state": {"method": "r²SCAN", "program": "dft", "energy_above_hull_meV_per_atom": 33, "magnetic_order": "ferrimagnetic", "kind_of_order_is_decided_in_this_method": false}, "notes_on_the_results": {"notes": ["The direction of the lowest principal value lies 11° from a.", "The conductivity would be 13% higher without four-phonon scattering, and 1% lower in the relaxation-time approximation.", "Our own correction for the longest sound waves, which phono3py's mesh samples poorly, gives 12% of the conductivity.", "The grains' walls are taken to scatter every phonon. The conductivity in grains includes 0.15 W/(m K) of tunnelling, which was calculated again with the walls' scattering added to the modes' widths. The values by axis within one grain include tunnelling.", "Tunnelling isn't calculated again for the mean values without four-phonon scattering and with one isotope of each element, but is held at 0.15 W/(m K).", "By the fitted force constants, the lowest optical mode at Γ is 105 cm⁻¹, moving the atoms mostly along b, with 79% of its kinetic energy on Fe and 16% on Cr (10% on Cr1); and the lowest mode of the waves that double the cell, at q = (1, 0, 1/2), is 58 cm⁻¹, with 31% of its kinetic energy on Cr (17% on Cr2 and 14% on Cr1), 29% on S (12% on S1 and 11% on S3), 23% on Se and 17% on Fe. A mode can be low because its atoms are heavy, so these shares needn't show which atom is held most loosely.", "The fitted force constants give no imaginary phonon.", "Its harmonic spectrum, by frozen waves, isn't settled, since shifts of the atoms by about 0.003 Å changed the energy or the moments by more than harmonic forces allow. So its stability isn't known, and the same may have spoilt the numbers here.", "The remaining notes are on the crystal's structure and ground state.", "Another structure of this formula, one from the Materials Project in space group Imm2, lies 31 meV per atom below the crystal.", "The magnetic order is undecided, since the lowest states are too close to rank with confidence.", "The gap depends on the order: in r²SCAN and on the same k-points, another state, with opposed spins and no net moment, has a gap of 0.50 eV."]}, "run_times": {"this_property": ["Drawing of randomly displaced supercells: 1 s on 4 vCPUs (AMD EPYC).", "r²SCAN single point, 210 runs (spin-polarised): from 28 s (21 atoms, 48 k-points) to 5.2 min (35 atoms, 72 k-points) on 16 vCPUs (AMD EPYC), summing to 5.1 h.", "phono3py and FourPhonon, phonon Boltzmann transport with three-phonon scattering and randomly sampled four-phonon processes, after a fit of force constants to given forces (7 atoms, 1,530 three-phonon q-points): 12 min on 16 vCPUs (AMD EPYC).", "Together these used 84 vCPU-hours."]}}